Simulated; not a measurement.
{"material": "Ag(001) on PdCoO₂(01−12) (delafossite structure)", "family": "metal films on metallic oxides", "design": {"metal": "Ag(001)", "substrate": "PdCoO2(01-12)"}, "interface": "Ag(001) on PdCoO₂(01−12) (delafossite structure)", "metal_structure": "fcc", "model": "A clean film on a clean face, at 0 K. It is strained to a common cell with at least six of its atoms to a layer, and never to a smaller one or a multiple of that, even where the two lattices match, so it usually meets the face at many different sites. The work of adhesion is the work to part them, or twice the metal's surface energy if that is less. The contact angle follows from it by the Young–Dupré equation.", "method": "r²SCAN+rVV10 with PAW at 450 eV, in the DFT code. The learned potential PET-MAD searched for the face's reconstruction and the film's placing, and DFT relaxed the lowest that it found, with the ceramic's lower half held and the film's outer layers rigid. There is no dipole correction. Each material's crystal and surface energy, and an insulator's band edges, were calculated once beforehand, and aren't among this design's timed runs.", "check_against_measurements": {"summary": "No measurement of wetting was found for these crystals, so the values are unchecked. On insulating oxides and halides, the same method's changes were 0.73 J/m² off, against 0.84 for predicting none.", "properties": {}}, "known_limit": "There is no Hubbard U, and no spin unless the metal is a magnet, so the oxide's metal ions at the cut face may be poorly described.", "work_of_adhesion_J_per_m2": 1.54, "work_to_part_J_per_m2": 1.54, "work_to_part_before_sides_relax_J_per_m2": 1.65, "work_to_part_by_PET_MAD_J_per_m2": 1.16, "contact_angle_degrees": 79, "metal_surface_energy_J_per_m2": 1.29, "ceramic_surface_energy_mean_of_both_faces_J_per_m2": 1.72, "first_layer_above_highest_ceramic_atom_angstrom": 1.94, "first_layer_to_nearest_ceramic_atom": {"Ag–O": {"least_angstrom": 2.2, "mean_angstrom": 2.7}, "Ag–Co": {"least_angstrom": 2.7, "mean_angstrom": 3.14}, "Ag–Pd": {"least_angstrom": 2.69, "mean_angstrom": 3.15}}, "in_the_top_angstrom_of_a_cell_of_the_bare_face": "2 O, 1 Co and 1 Pd", "area_angstrom2": 86.2, "film_principal_strains": [0.063, -0.0236], "angle_as_laid_between_film_shortest_in_plane_bond_and_face_shortest_repeat_degrees": 39.2, "k_mesh": [4, 2, 1], "crystals": ["PdCoO₂ is indexed in R-3m, with a = 2.814 Å, c = 17.721 Å, as DFT relaxed it. It started from the Materials Project's entry mp-18919, which PET-MAD relaxed first."], "structure_relaxed_by_PET_MAD": {"cell_angstrom": [[2.814, 6.126, 0.0], [-11.255, 6.126, 0.0], [0.0, 0.0, 27.222]], "elements": ["O", "O", "O", "O", "O", "Co", "Co", "Co", "Co", "Co", "Pd", "Pd", "Pd", "Pd", "Pd", "O", "O", "O", "O", "O", "O", "O", "O", "O", "O", "Co", "Co", "Co", "Co", "Co", "Pd", "Pd", "Pd", "Pd", "Pd", "O", "O", "O", "O", "O", "O", "O", "O", "O", "O", "Co", "Co", "Co", "Co", "Co", "Pd", "Pd", "Pd", "Pd", "Pd", "O", "O", "O", "O", "O", "O", "O", "O", "O", "O", "Co", "Co", "Co", "Co", "Co", "Pd", "Pd", "Pd", "Pd", "Pd", "O", "O", "O", "O", "O", "Ag", "Ag", "Ag", "Ag", "Ag", "Ag", "Ag", "Ag", "Ag", "Ag", "Ag", "Ag", "Ag", "Ag", "Ag", "Ag", "Ag", "Ag", "Ag", "Ag", "Ag", "Ag", "Ag", "Ag", "Ag", "Ag", "Ag", "Ag", "Ag", "Ag", "Ag", "Ag", "Ag", "Ag", "Ag", "Ag", "Ag", "Ag", "Ag", "Ag"], "positions_angstrom": [[-8.441, 9.313, 5.5], [-5.628, 9.313, 5.5], [-5.628, 3.186, 5.5], [-0.0, 3.186, 5.5], [-2.814, 3.186, 5.5], [-7.035, 10.366, 6.032], [-7.035, 4.24, 6.032], [-4.221, 4.24, 6.032], [1.406, 4.24, 6.032], [-1.407, 4.24, 6.032], [-8.442, 7.431, 6.061], [-5.628, 7.431, 6.061], [-2.814, 7.431, 6.061], [-0.001, 1.305, 6.061], [-0.001, 7.431, 6.061], [-8.441, 11.585, 6.496], [-8.441, 5.458, 6.496], [-5.628, 5.458, 6.496], [-0.0, 5.458, 6.496], [-2.814, 5.458, 6.496], [-7.034, 9.984, 7.834], [-7.034, 3.857, 7.834], [-4.221, 3.857, 7.834], [1.407, 3.857, 7.834], [-1.407, 3.857, 7.834], [-8.441, 11.128, 8.335], [-8.441, 5.002, 8.335], [-5.628, 5.002, 8.335], [-0.0, 5.002, 8.335], [-2.814, 5.002, 8.335], [-7.035, 8.062, 8.358], [-4.221, 8.062, 8.358], [-1.407, 8.062, 8.358], [-9.848, 8.062, 8.358], [-1.407, 1.936, 8.358], [-7.034, 6.143, 8.875], [-4.221, 6.143, 8.875], [-1.407, 6.143, 8.875], [-9.848, 6.143, 8.875], [1.407, 6.143, 8.875], [-8.439, 10.646, 10.177], [-5.625, 10.652, 10.178], [-5.628, 4.531, 10.177], [0.003, 4.522, 10.174], [-2.813, 4.527, 10.173], [-9.85, 5.656, 10.719], [-7.035, 5.662, 10.718], [-4.218, 5.667, 10.712], [1.408, 5.655, 10.711], [-1.406, 5.664, 10.71], [-8.442, 8.719, 10.716], [-5.623, 8.727, 10.709], [-2.816, 8.728, 10.696], [0.009, 2.593, 10.698], [-2.81, 2.595, 10.682], [-8.445, 6.796, 11.253], [-5.626, 6.805, 11.232], [-2.81, 6.807, 11.217], [-0.0, 0.671, 11.232], [0.004, 6.801, 11.22], [-7.047, 11.305, 12.566], [-7.025, 5.197, 12.57], [-4.206, 5.204, 12.558], [1.405, 5.185, 12.564], [-1.401, 5.204, 12.555], [-8.448, 6.338, 13.089], [-5.62, 6.364, 13.073], [-2.8, 6.371, 13.079], [-0.015, 0.235, 13.078], [0.009, 6.374, 13.062], [-7.036, 9.359, 13.085], [-4.205, 9.393, 13.116], [-4.192, 3.256, 13.032], [1.392, 3.243, 13.116], [-1.417, 3.254, 13.014], [-7.045, 7.429, 13.66], [-4.209, 7.451, 13.588], [-1.391, 7.47, 13.596], [-9.855, 7.432, 13.649], [-1.409, 1.346, 13.617], [-7.195, 17.082, 15.475], [-9.326, 15.149, 15.641], [-11.712, 13.336, 15.685], [-11.084, 17.439, 15.504], [-13.515, 15.925, 15.547], [-12.785, 20.094, 15.759], [-15.078, 18.314, 15.628], [-17.174, 16.426, 15.445], [-16.74, 20.899, 15.572], [-7.664, 12.662, 15.683], [-7.986, 10.622, 17.59], [-7.407, 14.894, 17.646], [-9.7, 13.033, 17.616], [-9.133, 17.317, 17.602], [-11.407, 15.483, 17.604], [-13.632, 13.648, 17.664], [-13.055, 17.936, 17.608], [-15.347, 16.135, 17.647], [-14.789, 20.438, 17.64], [-16.99, 18.582, 17.657], [-7.159, 17.034, 19.684], [-9.41, 15.196, 19.684], [-11.661, 13.358, 19.684], [-11.099, 17.646, 19.684], [-13.35, 15.808, 19.684], [-12.787, 20.097, 19.684], [-15.038, 18.259, 19.684], [-17.289, 16.421, 19.684], [-16.726, 20.709, 19.684], [-7.722, 12.745, 19.684], [-8.004, 10.601, 21.722], [-7.441, 14.889, 21.722], [-9.692, 13.051, 21.722], [-9.129, 17.34, 21.722], [-11.38, 15.502, 21.722], [-13.631, 13.664, 21.722], [-13.068, 17.952, 21.722], [-15.319, 16.115, 21.722], [-14.756, 20.403, 21.722], [-17.007, 18.565, 21.722]]}, "structure_relaxed_by_DFT": {"cell_angstrom": [[2.814, 6.126, 0.0], [-11.255, 6.126, 0.0], [0.0, 0.0, 27.222]], "elements": ["O", "O", "O", "O", "O", "Co", "Co", "Co", "Co", "Co", "Pd", "Pd", "Pd", "Pd", "Pd", "O", "O", "O", "O", "O", "O", "O", "O", "O", "O", "Co", "Co", "Co", "Co", "Co", "Pd", "Pd", "Pd", "Pd", "Pd", "O", "O", "O", "O", "O", "O", "O", "O", "O", "O", "Co", "Co", "Co", "Co", "Co", "Pd", "Pd", "Pd", "Pd", "Pd", "O", "O", "O", "O", "O", "O", "O", "O", "O", "O", "Co", "Co", "Co", "Co", "Co", "Pd", "Pd", "Pd", "Pd", "Pd", "O", "O", "O", "O", "O", "Ag", "Ag", "Ag", "Ag", "Ag", "Ag", "Ag", "Ag", "Ag", "Ag", "Ag", "Ag", "Ag", "Ag", "Ag", "Ag", "Ag", "Ag", "Ag", "Ag", "Ag", "Ag", "Ag", "Ag", "Ag", "Ag", "Ag", "Ag", "Ag", "Ag", "Ag", "Ag", "Ag", "Ag", "Ag", "Ag", "Ag", "Ag", "Ag", "Ag"], "positions_angstrom": [[-8.441, 9.313, 5.5], [-5.628, 9.313, 5.5], [-5.628, 3.186, 5.5], [-0.0, 3.186, 5.5], [-2.814, 3.186, 5.5], [-7.035, 10.366, 6.032], [-7.035, 4.24, 6.032], [-4.221, 4.24, 6.032], [1.406, 4.24, 6.032], [-1.407, 4.24, 6.032], [-8.442, 7.431, 6.061], [-5.628, 7.431, 6.061], [-2.814, 7.431, 6.061], [-0.001, 1.305, 6.061], [-0.001, 7.431, 6.061], [-8.441, 11.585, 6.496], [-8.441, 5.458, 6.496], [-5.628, 5.458, 6.496], [-0.0, 5.458, 6.496], [-2.814, 5.458, 6.496], [-7.034, 9.984, 7.834], [-7.034, 3.857, 7.834], [-4.221, 3.857, 7.834], [1.407, 3.857, 7.834], [-1.407, 3.857, 7.834], [-8.441, 11.128, 8.335], [-8.441, 5.002, 8.335], [-5.628, 5.002, 8.335], [-0.0, 5.002, 8.335], [-2.814, 5.002, 8.335], [-7.035, 8.062, 8.358], [-4.221, 8.062, 8.358], [-1.407, 8.062, 8.358], [-9.848, 8.062, 8.358], [-1.407, 1.936, 8.358], [-7.034, 6.143, 8.875], [-4.221, 6.143, 8.875], [-1.407, 6.143, 8.875], [-9.848, 6.143, 8.875], [1.407, 6.143, 8.875], [-8.44, 10.637, 10.172], [-5.628, 10.643, 10.176], [-5.63, 4.521, 10.174], [0.001, 4.512, 10.17], [-2.814, 4.518, 10.169], [-9.85, 5.651, 10.71], [-7.038, 5.656, 10.708], [-4.22, 5.66, 10.701], [1.408, 5.648, 10.701], [-1.406, 5.658, 10.699], [-8.446, 8.713, 10.71], [-5.629, 8.72, 10.704], [-2.819, 8.722, 10.694], [0.008, 2.587, 10.695], [-2.812, 2.589, 10.679], [-8.447, 6.793, 11.244], [-5.63, 6.798, 11.218], [-2.811, 6.802, 11.205], [-0.001, 0.665, 11.219], [0.003, 6.795, 11.206], [-7.049, 11.292, 12.541], [-7.033, 5.181, 12.543], [-4.211, 5.188, 12.528], [1.401, 5.171, 12.536], [-1.404, 5.189, 12.528], [-8.45, 6.32, 13.07], [-5.624, 6.348, 13.038], [-2.805, 6.356, 13.042], [-0.018, 0.22, 13.046], [0.006, 6.357, 13.029], [-7.044, 9.344, 13.039], [-4.212, 9.376, 13.06], [-4.198, 3.243, 12.995], [1.391, 3.232, 13.082], [-1.419, 3.238, 12.977], [-7.042, 7.416, 13.611], [-4.218, 7.44, 13.534], [-1.392, 7.457, 13.548], [-9.86, 7.421, 13.607], [-1.413, 1.331, 13.557], [-7.184, 17.085, 15.436], [-9.334, 15.184, 15.594], [-11.717, 13.326, 15.633], [-11.098, 17.48, 15.485], [-13.484, 15.898, 15.516], [-12.784, 20.082, 15.694], [-15.072, 18.285, 15.579], [-17.186, 16.433, 15.393], [-16.746, 20.885, 15.506], [-7.667, 12.658, 15.636], [-7.988, 10.608, 17.502], [-7.414, 14.884, 17.554], [-9.695, 13.035, 17.523], [-9.127, 17.319, 17.522], [-11.409, 15.48, 17.517], [-13.637, 13.647, 17.579], [-13.063, 17.932, 17.531], [-15.355, 16.129, 17.546], [-14.798, 20.435, 17.54], [-16.988, 18.577, 17.557], [-7.163, 17.03, 19.534], [-9.414, 15.192, 19.534], [-11.665, 13.354, 19.534], [-11.102, 17.642, 19.534], [-13.353, 15.805, 19.534], [-12.79, 20.093, 19.534], [-15.041, 18.255, 19.534], [-17.292, 16.417, 19.534], [-16.73, 20.706, 19.534], [-7.726, 12.741, 19.534], [-8.007, 10.597, 21.572], [-7.444, 14.886, 21.572], [-9.695, 13.048, 21.572], [-9.133, 17.336, 21.572], [-11.384, 15.498, 21.572], [-13.634, 13.66, 21.572], [-13.072, 17.949, 21.572], [-15.323, 16.111, 21.572], [-14.76, 20.399, 21.572], [-17.011, 18.561, 21.572]]}, "run_times": ["search of a film's placings with PET-MAD (120 atoms): 39 s on 16 vCPUs (AMD EPYC).", "r²SCAN+rVV10 relaxation of a slab, 5 runs (40 to 120 atoms): 43 to 208 s each on 16 vCPUs (AMD EPYC)."]}